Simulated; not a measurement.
{"material": "Y₅Si₃ on 4H-SiC(0001)", "family": "contacts to silicon carbide", "design": {"semiconductor": "4H-SiC", "face": "(0001)", "contact": "Y5Si3"}, "name": "Y₅Si₃ on 4H-SiC(0001)", "semiconductor": "4H-SiC", "semiconductor_face": "(0001)", "contact": "Y5Si3", "contact_structure": "Mn₅Si₃ type", "contact_space_group": "P6_3/mcm", "spin": "none, so any magnetic order is left out", "terminating_element": null, "segregated_element": null, "method": "Periodic cells of alternating semiconductor and contact, each with two interfaces and its own orientation of the contact, which takes the strain. The learned potential PET-MAD chose each cell's endings and arrangement. Our DFT code then relaxed all but the semiconductor's middle in r²SCAN (PAW, 480 eV). A barrier joins r²SCAN's Fermi level to the bulk's HSE06 band edges through the electrostatic potential in that middle, with spin–orbit coupling in the valence edge. It is the named face's, and the interface energy is the mean of that face's and the opposite one's. The interface energy is against the bulk semiconductor and the strained contact, whose strain energy is the learned potential's, at the chemical potentials given, which are in the middle of any range that is left free, and against the pure element for any added atoms. That with no reservoir has each cell at the potentials that favour it least, of those that the two crystals allow. A relaxation has settled once its forces are under 0.12 eV/Å and the next step promises under 0.03 eV, or once they are under 0.35 eV/Å and two steps have gained under 0.03 eV.", "check_against_measurements": {"summary": "This method failed its comparison with measurements on such contacts. Against 8 published barriers of cleanly laid or reacted contacts on bare 6H-SiC, it was 0.39 eV off (root mean square), and 0.18 eV too high on average. Seven more, on oxygen-covered 3C-SiC, were 0.71 eV too low. Over all 15, the difference between two contacts was 0.51 eV off, which is worse than the 0.41 eV of predicting none, and had the right sign in only 12 of 23 pairs that differ by 0.2 eV or more. Most compounds, and interface energies, are unchecked. The calculated gaps are 0.11 to 0.14 eV under the measured ones in Hara's thesis (Kyoto University). So these values are this method's, and aren't known to be a real contact's.", "properties": {}}, "notes": ["with one cell, the barrier is that of the arrangement found, and another search could give a different one", "on this polar face the barrier is rough, as the potential's slope in the semiconductor's middle is followed in a straight line to the face", "every interface is clean and at 0 K; the search lets the outer 3 to 4 Å of each crystal mix, which for a reactive metal can take up most or all of the contact, as that may be only 11 Å thick", "the search is short and can miss the lowest arrangement, and the barriers have no image lowering or band bending", "the k-mesh is shifted to leave out the zone's centre, so states at a band's very edge aren't sampled; a negative barrier means that the Fermi level lies in the band, and its size is rough", "VASP supplied the band edges' small steps from the k-mesh to the true extrema, and the spin–orbit shift", "the search could add or remove outer atoms, so the element that meets the contact needn't be the one that usually ends this face"], "electron_barrier_eV": 1.09, "hole_barrier_eV": 2.05, "hse06_band_gap_eV": 3.14, "interface_energy_J_per_m2": 1.47, "interface_energy_with_no_reservoir_J_per_m2": 1.47, "values_are": "means over the cells", "cells_without_a_result": 0, "barrier_standard_error_eV": 0.27, "barrier_standard_error_is": "from the 0.27 eV by which such a contact's cells usually scatter", "chemical_potentials_against_the_elements_eV": {"Si": -0.36, "C": -0.36, "Y": -1.08}, "cells": [{"contact_face": "(0001)", "contact_strains_percent": [-3.8, -3.8], "area_angstrom2": 57.4, "formula": "C63Si75Y20", "electron_barrier_eV": 1.09, "hole_barrier_eV": 2.05, "interface_energy_J_per_m2": 1.47, "rough_electron_barrier_at_the_opposite_face_eV": 2.01, "k_mesh": [4, 4, 1], "largest_force_eV_per_angstrom": 0.118, "relaxation_settled": true, "thickest_mixed_layer_angstrom": 0.0, "contact_atoms": 32, "contact_atoms_over_3.6_angstrom_from_the_semiconductors": 21, "structure_from_the_learned_potential": {"lattice_angstrom": [[-1.538, 7.991, 0.0], [-6.152, -5.327, 0.0], [-1.671, -5.549, 36.562]], "species": ["Y", "Si", "Si", "Si", "Y", "Y", "Y", "Y", "C", "C", "C", "C", "C", "C", "C", "Si", "Si", "Si", "Si", "Si", "Si", "Si", "C", "C", "C", "C", "C", "C", "C", "Si", "Si", "Si", "Si", "Si", "Si", "Si", "C", "C", "C", "C", "C", "C", "C", "Si", "Si", "Si", "Si", "Si", "Si", "Si", "C", "C", "C", "C", "C", "C", "C", "Si", "Si", "Si", "Si", "Si", "Si", "Si", "C", "C", "C", "C", "C", "C", "C", "Si", "Si", "Si", "Si", "Si", "Si", "Si", "C", "C", "C", "C", "C", "C", "C", "Si", "Si", "Si", "Si", "Si", "Si", "Si", "C", "C", "C", "C", "C", "C", "C", "Si", "Si", "Si", "Si", "Si", "Si", "Si", "C", "C", "C", "C", "C", "C", "C", "Si", "Si", "Si", "Si", "Si", "Si", "Si", "C", "C", "C", "C", "C", "C", "C", "Si", "Si", "Si", "Si", "Si", "Si", "Si", "Si", "Si", "Si", "Y", "Y", "Y", "Y", "Y", "Y", "Si", "Y", "Si", "Si", "Y", "Y", "Y", "Y", "Si", "Si", "Y", "Si", "Y", "Y", "Y"], "cartesian_positions_angstrom": [[-2.423, 6.252, -14.677], [-4.964, 4.1, -14.127], [-2.552, 0.421, -13.901], [-6.755, -1.066, -13.916], [-6.131, -3.801, -12.484], [-5.258, 1.066, -12.371], [-2.86, 3.499, -12.136], [-3.206, -1.728, -12.054], [-3.108, 5.302, -10.475], [-4.578, 2.618, -10.447], [-3.127, -0.035, -10.399], [-4.66, -2.672, -10.406], [-1.501, 2.637, -10.413], [-6.123, -5.277, -10.436], [-6.144, 0.062, -10.371], [-1.496, -0.871, -9.854], [-1.493, 4.476, -9.811], [-4.657, 4.384, -9.789], [-3.06, 1.711, -9.782], [-6.164, 1.822, -9.758], [-4.68, -0.878, -9.74], [-6.152, -3.539, -9.7], [-1.537, -0.892, -7.917], [-1.544, 4.439, -7.896], [-4.616, 4.43, -7.889], [-3.071, 1.768, -7.876], [-6.149, 1.79, -7.857], [-4.621, -0.896, -7.85], [-6.152, -3.553, -7.826], [-3.07, -1.78, -7.268], [-1.542, 6.216, -7.263], [-3.073, 3.546, -7.263], [-4.613, 0.888, -7.245], [-1.541, 0.873, -7.245], [-6.147, 3.553, -7.225], [-6.162, -1.77, -7.231], [-1.539, 0.881, -5.348], [-3.075, 3.55, -5.357], [-6.157, -1.773, -5.34], [-1.539, 6.215, -5.358], [-3.072, -1.779, -5.361], [-4.613, 0.888, -5.348], [-6.149, 3.554, -5.336], [-6.154, -3.552, -4.726], [-1.542, 4.441, -4.728], [-4.611, -0.89, -4.73], [-6.152, 1.774, -4.728], [-1.538, -0.892, -4.73], [-3.076, 1.774, -4.729], [-4.61, 4.44, -4.728], [-6.152, -3.552, -2.836], [-1.538, 4.44, -2.836], [-4.614, -0.888, -2.836], [-6.152, 1.776, -2.836], [-1.538, -0.888, -2.836], [-3.076, 1.776, -2.836], [-4.614, 4.44, -2.836], [-4.614, -2.664, -2.205], [-6.152, 0.0, -2.205], [-3.076, 0.0, -2.205], [-4.614, 2.664, -2.205], [0.0, 0.0, -2.205], [-1.538, 2.664, -2.205], [-3.076, 5.327, -2.205], [-4.614, -2.664, -0.312], [-6.152, 0.0, -0.312], [-3.076, 0.0, -0.312], [-4.614, 2.664, -0.312], [0.0, 0.0, -0.312], [-1.538, 2.664, -0.312], [-3.076, 5.327, -0.312], [-6.152, -3.552, 0.312], [-1.538, 4.44, 0.312], [-4.614, -0.888, 0.312], [-6.152, 1.776, 0.312], [-1.538, -0.888, 0.312], [-3.076, 1.776, 0.312], [-4.614, 4.44, 0.312], [-6.152, -3.552, 2.199], [-1.538, 4.44, 2.199], [-4.614, -0.888, 2.199], [-6.152, 1.776, 2.199], [-1.538, -0.888, 2.199], [-3.076, 1.776, 2.199], [-4.614, 4.44, 2.199], [-1.538, 0.888, 2.83], [-3.076, 3.552, 2.83], [-6.152, -1.776, 2.83], [-1.538, 6.215, 2.83], [-3.076, -1.776, 2.83], [-4.614, 0.888, 2.83], [-6.152, 3.552, 2.83], [-1.539, 0.897, 4.733], [-3.079, 3.549, 4.736], [-6.145, -1.772, 4.726], [-1.536, 6.216, 4.727], [-3.077, -1.781, 4.728], [-4.606, 0.887, 4.736], [-6.158, 3.553, 4.727], [-6.153, -3.54, 5.35], [-1.534, 4.435, 5.334], [-4.606, -0.89, 5.354], [-6.145, 1.777, 5.338], [-1.543, -0.883, 5.33], [-3.075, 1.778, 5.371], [-4.624, 4.432, 5.348], [-1.547, -0.881, 7.212], [-6.141, 1.78, 7.227], [-1.529, 4.432, 7.221], [-6.152, -3.533, 7.254], [-4.63, 4.428, 7.251], [-4.604, -0.888, 7.261], [-3.072, 1.78, 7.3], [-7.69, 2.665, 7.811], [-3.075, 5.325, 7.792], [-6.152, 0.006, 7.841], [-4.614, -2.656, 7.9], [-3.07, -0.007, 7.903], [-1.528, 2.678, 7.906], [-4.622, 2.66, 7.91], [-1.544, 7.983, 9.666], [-3.066, 5.32, 9.64], [-6.168, 0.021, 9.722], [-4.615, -2.65, 9.84], [-3.081, -0.016, 9.847], [-1.516, 2.679, 9.868], [-4.626, 2.668, 9.875], [-1.492, -0.943, 10.321], [-1.558, 4.505, 10.364], [-6.229, 1.772, 10.392], [-6.126, -3.622, 10.421], [-4.568, 4.489, 10.382], [-4.679, -0.853, 10.47], [-3.052, 1.768, 10.48], [-5.958, -4.531, 12.69], [-3.496, 4.953, 12.548], [-5.344, -0.45, 12.805], [-4.777, 2.436, 12.735], [-1.448, 2.984, 12.824], [-2.598, -0.156, 12.741], [-1.432, 6.25, 14.034], [-4.324, -2.752, 14.223], [-0.99, 1.121, 15.923], [-5.94, 2.794, 15.908], [-3.255, 3.705, 15.977], [-2.243, -1.41, 15.928], [-6.594, -1.419, 15.615], [-4.363, 0.461, 15.694], [-1.259, 6.035, 17.534], [-4.611, -2.566, 17.556], [-1.463, 3.01, 19.823], [-3.51, 4.91, 19.0], [-5.378, -0.393, 19.402], [-2.529, -0.223, 18.909], [-6.012, -4.623, 19.033], [-4.804, 2.393, 18.914], [-1.492, 6.462, 21.066], [-4.192, -2.861, 21.002]]}, "structure_relaxed_in_r2scan": {"lattice_angstrom": [[-1.538, 7.991, 0.0], [-6.152, -5.327, 0.0], [-1.73, -5.629, 36.664]], "species": ["Y", "Si", "Si", "Si", "Y", "Y", "Y", "Y", "C", "C", "C", "C", "C", "C", "C", "Si", "Si", "Si", "Si", "Si", "Si", "Si", "C", "C", "C", "C", "C", "C", "C", "Si", "Si", "Si", "Si", "Si", "Si", "Si", "C", "C", "C", "C", "C", "C", "C", "Si", "Si", "Si", "Si", "Si", "Si", "Si", "C", "C", "C", "C", "C", "C", "C", "Si", "Si", "Si", "Si", "Si", "Si", "Si", "C", "C", "C", "C", "C", "C", "C", "Si", "Si", "Si", "Si", "Si", "Si", "Si", "C", "C", "C", "C", "C", "C", "C", "Si", "Si", "Si", "Si", "Si", "Si", "Si", "C", "C", "C", "C", "C", "C", "C", "Si", "Si", "Si", "Si", "Si", "Si", "Si", "C", "C", "C", "C", "C", "C", "C", "Si", "Si", "Si", "Si", "Si", "Si", "Si", "C", "C", "C", "C", "C", "C", "C", "Si", "Si", "Si", "Si", "Si", "Si", "Si", "Si", "Si", "Si", "Y", "Y", "Y", "Y", "Y", "Y", "Si", "Y", "Si", "Si", "Y", "Y", "Y", "Y", "Si", "Si", "Y", "Si", "Y", "Y", "Y"], "cartesian_positions_angstrom": [[-2.418, 6.287, -14.746], [-4.944, 4.156, -14.186], [-2.497, 0.47, -13.908], [-6.744, -1.018, -13.933], [-6.096, -3.745, -12.467], [-5.226, 1.015, -12.288], [-2.858, 3.503, -12.12], [-3.154, -1.715, -12.041], [-3.1, 5.308, -10.477], [-4.583, 2.628, -10.454], [-3.136, -0.023, -10.404], [-4.656, -2.669, -10.425], [-1.495, 2.64, -10.42], [-6.122, -5.281, -10.434], [-6.15, 0.052, -10.345], [-1.494, -0.862, -9.845], [-1.494, 4.473, -9.798], [-4.656, 4.392, -9.786], [-3.061, 1.722, -9.778], [-6.174, 1.82, -9.743], [-4.677, -0.88, -9.731], [-6.147, -3.545, -9.698], [-1.538, -0.89, -7.914], [-1.546, 4.439, -7.889], [-4.618, 4.431, -7.886], [-3.072, 1.77, -7.876], [-6.147, 1.791, -7.852], [-4.621, -0.898, -7.845], [-6.152, -3.552, -7.83], [-3.072, -1.78, -7.263], [-1.542, 6.217, -7.261], [-3.076, 3.547, -7.259], [-4.614, 0.888, -7.244], [-1.543, 0.877, -7.247], [-6.149, 3.554, -7.224], [-6.162, -1.771, -7.23], [-1.541, 0.882, -5.348], [-3.077, 3.55, -5.354], [-6.158, -1.774, -5.338], [-1.541, 6.215, -5.355], [-3.072, -1.779, -5.356], [-4.614, 0.888, -5.345], [-6.15, 3.555, -5.335], [-6.155, -3.552, -4.726], [-1.543, 4.441, -4.729], [-4.612, -0.889, -4.731], [-6.152, 1.775, -4.729], [-1.539, -0.891, -4.729], [-3.076, 1.775, -4.73], [-4.61, 4.44, -4.728], [-6.152, -3.552, -2.836], [-1.538, 4.44, -2.836], [-4.614, -0.888, -2.836], [-6.152, 1.776, -2.836], [-1.538, -0.888, -2.836], [-3.076, 1.776, -2.836], [-4.614, 4.44, -2.836], [-4.614, -2.664, -2.205], [-6.152, 0.0, -2.205], [-3.076, 0.0, -2.205], [-4.614, 2.664, -2.205], [0.0, 0.0, -2.205], [-1.538, 2.664, -2.205], [-3.076, 5.327, -2.205], [-4.614, -2.664, -0.312], [-6.152, 0.0, -0.312], [-3.076, 0.0, -0.312], [-4.614, 2.664, -0.312], [0.0, 0.0, -0.312], [-1.538, 2.664, -0.312], [-3.076, 5.327, -0.312], [-6.152, -3.552, 0.312], [-1.538, 4.44, 0.312], [-4.614, -0.888, 0.312], [-6.152, 1.776, 0.312], [-1.538, -0.888, 0.312], [-3.076, 1.776, 0.312], [-4.614, 4.44, 0.312], [-6.152, -3.552, 2.199], [-1.538, 4.44, 2.199], [-4.614, -0.888, 2.199], [-6.152, 1.776, 2.199], [-1.538, -0.888, 2.199], [-3.076, 1.776, 2.199], [-4.614, 4.44, 2.199], [-1.538, 0.888, 2.83], [-3.076, 3.552, 2.83], [-6.152, -1.776, 2.83], [-1.538, 6.215, 2.83], [-3.076, -1.776, 2.83], [-4.614, 0.888, 2.83], [-6.152, 3.552, 2.83], [-1.534, 0.898, 4.731], [-3.076, 3.552, 4.733], [-6.142, -1.771, 4.724], [-1.533, 6.218, 4.726], [-3.074, -1.777, 4.726], [-4.602, 0.889, 4.733], [-6.152, 3.555, 4.727], [-6.147, -3.539, 5.351], [-1.53, 4.436, 5.336], [-4.603, -0.887, 5.354], [-6.14, 1.779, 5.339], [-1.539, -0.88, 5.332], [-3.07, 1.78, 5.367], [-4.618, 4.438, 5.35], [-1.538, -0.877, 7.209], [-6.132, 1.783, 7.223], [-1.523, 4.434, 7.218], [-6.142, -3.534, 7.253], [-4.617, 4.44, 7.25], [-4.6, -0.885, 7.258], [-3.064, 1.782, 7.288], [-7.682, 2.663, 7.818], [-3.058, 5.334, 7.806], [-6.148, 0.01, 7.846], [-4.604, -2.653, 7.906], [-3.064, -0.004, 7.899], [-1.521, 2.677, 7.901], [-4.61, 2.669, 7.902], [-1.536, 7.982, 9.672], [-3.038, 5.335, 9.656], [-6.161, 0.023, 9.724], [-4.6, -2.649, 9.845], [-3.073, -0.018, 9.83], [-1.5, 2.674, 9.858], [-4.605, 2.681, 9.844], [-1.474, -0.927, 10.36], [-1.534, 4.508, 10.385], [-6.209, 1.776, 10.389], [-6.112, -3.628, 10.418], [-4.54, 4.502, 10.391], [-4.678, -0.847, 10.469], [-3.048, 1.769, 10.466], [-5.977, -4.54, 12.688], [-3.602, 4.942, 12.572], [-5.37, -0.535, 12.847], [-4.822, 2.396, 12.738], [-1.5, 2.967, 12.797], [-2.638, -0.178, 12.765], [-1.501, 6.246, 14.074], [-4.358, -2.83, 14.282], [-1.058, 1.1, 15.982], [-6.01, 2.769, 15.999], [-3.297, 3.674, 16.019], [-2.286, -1.445, 15.998], [-6.638, -1.429, 15.586], [-4.435, 0.43, 15.686], [-1.292, 5.962, 17.572], [-4.71, -2.549, 17.598], [-1.553, 2.971, 19.889], [-3.588, 4.886, 19.016], [-5.464, -0.436, 19.462], [-2.582, -0.261, 18.936], [-6.06, -4.658, 19.069], [-4.866, 2.363, 18.946], [-1.53, 6.46, 21.133], [-4.24, -2.898, 21.078]]}}], "run_times": ["structure search with the learned potential PET-MAD (158 atoms): 1,045 s on 16 vCPUs (AMD EPYC).", "r²SCAN relaxation in our DFT code (158 atoms): 285 s on 16 vCPUs (AMD EPYC).", "r²SCAN single point in our DFT code (158 atoms): 282 s on 16 vCPUs (AMD EPYC)."]}